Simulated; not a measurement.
{"formula": "Ba3PtAg2", "space_group": "P2/m", "property": "relaxed structure and formation energy", "method": {"name": "r²SCAN", "program": "our DFT code", "known_error": "On alloys and other crystals with few anions or none in our tests, it missed measured formation enthalpies by 0.05 eV per atom and volumes by 1.5% on average. Its competing phases and elements may have used any of our builds. Put on one zero, their energies agreed within 0.13 meV per atom in nine of ten, but about one magnetic run in fifty ended in another state."}, "notes": ["A learned potential took the relaxation's first steps, and DFT finished it. No distortion of lower symmetry was looked for, except any that an order of spins or orbitals brings, so the crystal may be unstable against one.", "The values with spin–orbit coupling rest on a further run, with no atom moved. All the others leave it out. In our tests on six compounds, our DFT code and VASP differed by 0.01 eV per atom on average in the coupling's effect on the formation energy.", "The hull is built from a list of measured and predicted phases of these elements, in the same method. Most of those were relaxed by a learned potential and then loosely by DFT, which in a few left the potential's cell as it was.", "In our tests the cohesive energies of 22 transition metals missed by 0.4 eV per atom on average, and a compound carries its elements' errors in proportion.", "The states at the Fermi level are averaged over about 0.1 eV.", "A label such as Ba1 counts that element's sites, in the structure's order.", "The formation energy is relative to bcc Ba, fcc Pt and fcc Ag.", "Our list of phases has no other structure of this formula, so none was compared."], "structure": {"cell": {"a": 5.924, "b": 4.353, "c": 8.796, "beta": 107.9}, "sites": [["Ba", "1a", 0, 0, 0], ["Ba", "2n", 0.3733, 0.5, 0.7164], ["Pt", "1d", 0.5, 0, 0], ["Ag", "2m", 0.1575, 0, 0.4038]], "relaxed_in": "r²SCAN", "before_relaxation": {"source": "a calculated one from the Alexandria database", "space_group": "P2/m", "cell": {"a": 6.013, "b": 4.38, "c": 8.899, "beta": 107.76}, "sites": [["Ba", "1a", 0, 0, 0], ["Ba", "2n", 0.3751, 0.5, 0.7181], ["Pt", "1d", 0.5, 0, 0], ["Ag", "2m", 0.1586, 0, 0.4024]]}}, "values": {"formation_energy_eV_per_atom": -0.4, "energy_above_hull_meV_per_atom": 107, "cohesive_energy_eV_per_atom": 3.32, "band_gap_eV": 0.0, "states_at_fermi_level_per_eV_per_atom": 0.63, "unenhanced_sommerfeld_coefficient_mJ_per_K2_per_mol_of_atoms": 1.49, "density_g_per_cm3": 6.33, "volume_Å3_per_atom": 35.98, "magnetic_order": "none", "formation_energy_with_spin_orbit_eV_per_atom": -0.374, "band_gap_with_spin_orbit_eV": 0.0, "states_at_fermi_level_with_spin_orbit_per_eV_per_atom": 0.62, "dimensions_of_bonding": 3, "is_polar": false, "nearest_neighbours_Å": {"Ag–Ag": 2.88, "Ba–Pt": 2.96}, "neighbours": {"Ba1": "2 Pt at 2.96 Å (180° apart) and 2 Ag at 3.38 Å", "Ba2": "2 Pt at 3.22 Å and 6 Ag (2 at 3.43, 2 at 3.70 and 2 at 3.92 Å)", "Pt": "6 Ba (2 at 2.96 and 4 at 3.22 Å) [octahedron, angles 85 to 95°]", "Ag": "1 Ag at 2.88 Å and 7 Ba at 3.38 to 3.92 Å [1 more Ag at 3.89 Å]"}, "lowest_mixture_of_other_formulas": [{"formula": "BaAg2", "space_group": "P6/mmm", "share_of_atoms": 0.5, "formation_energy_eV_per_atom": -0.291, "structure_is_from": "the Materials Project"}, {"formula": "Ba2Pt", "space_group": "R-3m", "share_of_atoms": 0.5, "formation_energy_eV_per_atom": -0.723, "structure_is_from": "Alexandria"}], "energy_above_that_mixture_meV_per_atom": 107}, "notes_on_the_results": {"notes": ["The BaAg₂ in the mixture lies 7 meV per atom below a measured form, which is in space group Imma (COD 2009180).", "No lower state came from starting with parallel or opposed spins."]}, "run_times": {"relaxation_and_ground_state": ["The learned potential PET-MAD, first guess at the structure, which DFT may not use (6 atoms): 15 s on 4 vCPUs (AMD EPYC).", "Our DFT code, r²SCAN single point, 9 runs (6 atoms): from 12 s (144 k-points, light settings) to 57 s (144 k-points, spin-polarised, light settings) on 4 vCPUs (Intel Xeon), summing to 3.7 min.", "Our DFT code, r²SCAN single point, 4 runs (12 atoms, spin-polarised, light settings): from 19 s to 26 s (both of those: 72 k-points) on 16 vCPUs (Intel Xeon), summing to 91 s.", "Our DFT code, r²SCAN relaxation, 2 runs (6 atoms): 11 s (200 k-points, 6 steps) and 33 s (384 k-points, 5 steps) on 16 vCPUs (Intel Xeon).", "Our DFT code, r²SCAN single point with band energies (6 atoms, 240 k-points, bands at 306 k-points): 10 s on 16 vCPUs (AMD EPYC).", "Our DFT code, r²SCAN single point with density of states (6 atoms, 96 k-points, 768-point k-mesh for the density of states): 13 s on 16 vCPUs (Intel Xeon).", "Our DFT code, r²SCAN+SOC single point with density of states (6 atoms, 96 k-points, 768-point k-mesh for the density of states): 63 s on 16 vCPUs (Intel Xeon).", "Together these used 75 vCPU-minutes."]}}